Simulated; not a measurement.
{"formula": "Zn2SiSe4", "space_group": "I-42m", "property": "electronic permittivity and Born charges", "method": {"name": "HSE06 perturbation theory, with the ions held, on the structure from r²SCAN", "program": "dft", "known_error": "In our tests of HSE06 on 19 crystals without moments, the electronic permittivity was typically 2% from the measured one, and at worst 35% too low."}, "notes": ["The indices and the reflectance, at normal incidence, hold well below the gap and above the vibrations, and the polarisability is by Clausius and Mossotti's relation. A single permittivity is a mean over directions, and the single index and the reflectance follow from the mean electronic permittivity. The principal indices are listed lowest first, and the birefringence is their spread.", "Tensors have x along a and y in the plane of a and b, and a Born tensor is that of the atom at its site's listed position, with a row for each direction of the field.", "The structure's stability wasn't tested in HSE06.", "The remaining notes are on the crystal's structure and ground state.", "The gap in r²SCAN is typically 20 to 30% too narrow, by our tests."], "values": {"electronic_permittivity": 5.88, "refractive_index": 2.42, "principal_refractive_indices": [2.416, 2.416, 2.442], "birefringence": 0.026, "reflectance_below_the_gap": 0.173, "electronic_polarisability_Å3_per_formula_unit": 24.8, "electronic_permittivity_tensor": [[5.84, 0, 0], [0, 5.84, 0], [0, 0, 5.96]], "born_charges_e": [{"site": "Zn", "mean": 2.12, "tensor": [[2.16, 0.43, 0], [-0.43, 2.16, 0], [0, 0, 2.04]]}, {"site": "Si", "mean": 2.63, "tensor": [[2.48, 0, 0], [0, 2.48, 0], [0, 0, 2.91]]}, {"site": "Se", "mean": -1.72, "tensor": [[-1.7, 0.21, -0.43], [0.21, -1.7, -0.43], [-0.5, -0.5, -1.75]]}]}, "structure": {"cell": {"a": 5.719, "c": 10.269}, "sites": [["Zn", "4d", 0, 0.5, 0.25], ["Si", "2a", 0, 0, 0], ["Se", "8i", 0.2429, 0.2429, 0.1135]], "relaxed_in": "r²SCAN", "starting_structure": "a calculated one, made by putting other elements into a structure from the Materials Project or the Crystallography Open Database and relaxing it with the learned potential PET-OMat"}, "ground_state": {"method": "r²SCAN", "program": "dft", "energy_above_hull_meV_per_atom": 12, "magnetic_order": "none"}, "run_times": {"this_property": ["HSE06 single point (7 atoms, 3×3×3 k-mesh): 10 s on 16 vCPUs (AMD EPYC).", "HSE06 DFPT permittivity and Born charges with their ground state (7 atoms, 3×3×3 k-mesh, further k-points of its own for the field's response): 52 s on 16 vCPUs (AMD EPYC).", "Together these used 17 vCPU-minutes."]}}